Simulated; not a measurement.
{"formula": "PN2H", "space_group": "P2_12_12_1", "property": "surface energy and band edges", "of": {"face": "(0 0 1)", "termination": "N, with H at 0.29 Å beneath it as cut"}, "method": {"name": "r²SCAN on a slab, with HSE06 for the band edges that are marked so", "program": "dft", "known_error": "In our tests on ten faces, ionisation energies were on average 0.4 eV off in HSE06 and 0.8 in r²SCAN, and up to 1.1 and 1.7 too low (MgO), and seven faces' affinities 0.3 and 0.4 eV off on average, and up to 0.9 and 1.2; the surface energy is untested."}, "notes": ["The band edges are the crystal's own, and leave out the face's states in the gap.", "The cut parts a slightly buckled plane of atoms, and a face that ends in the whole plane can have very different values.", "The cut breaks 9.1 P–N (1.66 Å) bonds per nm², for the two new faces together.", "The slab is bare and stoichiometric. A learned potential (PET-OMat) chose its cut and starting positions, from which r²SCAN relaxed it, with its middle held. A reconstruction may have been missed.", "The remaining notes are on the crystal's structure and ground state.", "The gap in r²SCAN is typically 20 to 30% too narrow, by our tests."], "caution": "Some of these results are doubtful; see the notes after them.", "values": {"surface_energy_J_per_m2": 1.54, "ionisation_energy_eV": 7.65, "electron_affinity_eV": 2.25, "ionisation_energy_hse06_eV": 8.31, "electron_affinity_hse06_eV": 2.04, "gap_at_face_eV": 4.74, "empty_surface_states_below_conduction_bottom_eV": 0.67, "tensile_surface_stress_averaged_over_directions_N_per_m": -0.2, "outer_atoms_move_out_from_slab_middle_A": {"N": 0.41}}, "structure": {"cell": {"a": 4.682, "b": 4.697, "c": 7.045}, "sites": [["P", "4a", 0.0191, 0.2395, 0.3849], ["N", "4a", 0.1473, 0.4827, 0.2359], ["N", "4a", 0.2134, 0.8986, 0.9894], ["H", "4a", 0.1467, 0.5492, 0.6944]], "relaxed_in": "r²SCAN", "starting_structure": "a calculated one from the Materials Project", "slab": {"atoms": 48, "thickness_A": 21.1, "surface_cell": {"a": 4.68, "b": 4.7, "gamma": 90.0}}}, "ground_state": {"method": "r²SCAN", "program": "dft", "energy_above_hull_meV_per_atom": 0, "magnetic_order": "none"}, "notes_on_the_results": {"notes": ["Relaxing moves H atoms by up to 1.3 Å, so the values are of a face that has rearranged, and may no longer end as it was cut.", "Another cut of this face gives 1.56 J/m²."]}, "run_times": {"this_property": ["The learned potential PET-OMat, first guess at the structure, which DFT may not use (16 atoms): 10 s on 4 vCPUs (AMD EPYC).", "The learned potential PET-OMat, screening and relaxations of candidate slabs, 3 runs (at most 128 atoms): from 3.5 min (1 face) to 20 min (12 faces) on 16 vCPUs (AMD EPYC), summing to 29 min.", "r²SCAN relaxation in a fixed cell, 10 runs (cell with vacuum): from 14 s (32 atoms, 16 k-points, 8 steps) to 37 s (80 atoms, 12 k-points, 9 steps) on 16 vCPUs (AMD EPYC), summing to 3.9 min.", "r²SCAN single point, 9 runs (cell with vacuum): from 9 s (32 atoms, 25 k-points) to 19 s (80 atoms, 15 k-points) on 16 vCPUs (AMD EPYC), summing to 2.0 min.", "r²SCAN single point, 9 runs: from 9 s (16 atoms, 90 k-points) to 22 s (48 atoms, 6 k-points, cell with vacuum) on 4 vCPUs (AMD EPYC), summing to 2.2 min.", "r²SCAN single point with band energies, 5 runs (cell with vacuum): from 27 s (48 atoms, 25 k-points, bands at 28 k-points) to 45 s (80 atoms, 15 k-points, bands at 22 k-points) on 16 vCPUs (AMD EPYC), summing to 3.0 min.", "r²SCAN single point with band energies, 2 runs (16 atoms, bands at 1 k-point): 6 s (32 k-points) and 6 s (75 k-points) on 4 vCPUs (AMD EPYC).", "HSE06 single point with band energies (16 atoms, 32 k-points, bands at 1 k-point): 6 s on 16 vCPUs (AMD EPYC).", "HSE06 single point, 5 runs (cell with vacuum): from 17 s (32 atoms, 9 k-points) to 33 s (48 atoms, 6 k-points) on 16 vCPUs (AMD EPYC), summing to 2.2 min.", "Together these used 11 vCPU-hours.", "These runs were for 5 cuts of its faces together."]}}